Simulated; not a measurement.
{"formula": "Ti5MoSn2", "space_group": "I4/mmm", "property": "relaxed structure and formation energy", "method": {"name": "r²SCAN", "program": "dft", "known_error": "On alloys and other crystals with few anions or none in our tests, it missed measured formation enthalpies by 0.05 eV per atom and volumes by 1.5% on average. Its competing phases and elements may have used any of our builds. Put on one zero, their energies agreed within 0.13 meV per atom in nine of ten, but about one magnetic run in fifty ended in another state."}, "notes": ["A learned potential took the relaxation's first steps, and DFT finished it. No distortion of lower symmetry was looked for, except any that an order of spins or orbitals brings, so the crystal may be unstable against one.", "The values with spin–orbit coupling rest on a further run, with no atom moved and the spins started along c. All the others leave it out.", "The hull is built from a list of measured and predicted phases of these elements, in the same method. Most of those were relaxed by a learned potential and then loosely by DFT, which in a few left the potential's cell as it was.", "In our tests the cohesive energies of 22 transition metals missed by 0.4 eV per atom on average, and a compound carries its elements' errors in proportion.", "The states at the Fermi level are averaged over about 0.1 eV.", "A label such as Ti1 counts that element's sites, in the structure's order.", "The formation energy is relative to ω-Ti (lower in r²SCAN than its usual form), bcc Mo and grey Sn.", "Our list of phases has no other structure of this formula, so none was compared.", "r²SCAN puts grey tin, the reference for Sn, about 0.1 eV per atom too far below white tin, the metal (against the real difference in Mehl et al., arXiv:2010.07168). So a metal's formation energy can be about 0.1 eV too high for each Sn atom, as our fit to measured intermetallics also finds, with a wide scatter. That changes its energy above the hull only where elemental Sn is a competing phase.", "r²SCAN can give a metal moments that are too large, or that the real one lacks, and can choose the wrong order."], "structure": {"cell": {"a": 4.81, "c": 12.168}, "sites": [["Ti", "2a", 0, 0, 0], ["Ti", "8g", 0, 0.5, 0.1154], ["Mo", "2b", 0, 0, 0.5], ["Sn", "4e", 0, 0, 0.2504]], "relaxed_in": "r²SCAN", "before_relaxation": {"source": "a calculated one from the Alexandria database", "space_group": "I4/mmm", "cell": {"a": 4.809, "c": 12.245}, "sites": [["Ti", "2a", 0, 0, 0], ["Ti", "8g", 0, 0.5, 0.1143], ["Mo", "2b", 0, 0, 0.5], ["Sn", "4e", 0, 0, 0.2503]]}}, "values": {"formation_energy_eV_per_atom": -0.29, "energy_above_hull_meV_per_atom": 68, "cohesive_energy_eV_per_atom": 4.74, "band_gap_eV": 0.0, "states_at_fermi_level_per_eV_per_atom": 0.79, "unenhanced_sommerfeld_coefficient_mJ_per_K2_per_mol_of_atoms": 1.87, "density_g_per_cm3": 6.75, "volume_Å3_per_atom": 17.6, "magnetic_order": "antiferromagnetic", "kind_of_order_is_decided_in_this_method": true, "net_moment_μB_per_formula_unit": 0.0, "formation_energy_with_spin_orbit_eV_per_atom": -0.29, "band_gap_with_spin_orbit_eV": 0.0, "states_at_fermi_level_with_spin_orbit_per_eV_per_atom": 0.79, "dimensions_of_bonding": 3, "is_polar": false, "nearest_neighbours_Å": {"Ti–Mo": 2.79, "Ti–Ti": 2.79, "Ti–Sn": 2.91}, "neighbours": {"Ti1": "8 Ti at 2.79 Å, 2 Sn at 3.05 Å and 4 Mo at 3.40 Å", "Ti2": "8 Ti (3 at 2.79 to 2.81 and 5 at 3.28 to 3.40 Å), 2 Mo at 2.79 Å and 4 Sn at 2.91 Å", "Mo": "12 Ti (8 at 2.79 and 4 at 3.40 Å) and 2 Sn at 3.04 Å", "Sn": "9 Ti (8 at 2.91 and 1 at 3.05 Å), 1 Mo at 3.04 Å and 4 Sn at 3.40 Å"}, "lowest_mixture_of_other_formulas": [{"formula": "Ti2MoSn", "space_group": "Cmcm", "share_of_atoms": 0.5, "formation_energy_eV_per_atom": -0.372, "structure_is_by_analogy": true}, {"formula": "Ti3Sn", "space_group": "Pm-3n", "share_of_atoms": 0.5, "formation_energy_eV_per_atom": -0.344, "structure_is_by_analogy": true}], "energy_above_that_mixture_meV_per_atom": 68}, "run_times": {"relaxation_and_ground_state": ["The learned potential PET-MAD, first guess at the structure, which DFT may not use (8 atoms): 16 s on 4 vCPUs (AMD EPYC).", "r²SCAN single point, 7 runs: from 12 s (8 atoms, 243 k-points, spin-polarised, light settings) to 35 s (8 atoms, 600 k-points, spin-polarised) on 4 vCPUs (Intel Xeon), summing to 2.5 min.", "r²SCAN single point, 5 runs (16 atoms, spin-polarised): from 6 s (128 k-points, light settings) to 52 s (300 k-points) on 16 vCPUs, summing to 1.9 min.", "r²SCAN relaxation, 2 runs (spin-polarised): 9 s (8 atoms, 256 k-points, 5 steps) and 54 s (16 atoms, 128 k-points, 4 steps) on 16 vCPUs (Intel Xeon).", "r²SCAN single point with band energies (16 atoms, 300 k-points, bands at 137 k-points, spin-polarised): 34 s on 16 vCPUs (AMD EPYC).", "r²SCAN single point with density of states (16 atoms, 90 k-points, 720-point k-mesh for the density of states, spin-polarised): 72 s on 16 vCPUs (Intel Xeon).", "r²SCAN+SOC single point with density of states (16 atoms, 90 k-points, 720-point k-mesh for the density of states): 3.0 min on 16 vCPUs (Intel Xeon).", "Together these used 2.2 vCPU-hours."]}}